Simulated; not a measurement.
{"formula": "Cu2Al6O5(BO3)4", "space_group": "Cm", "property": "phonon spectrum", "method": {"name": "harmonic phonons by finite displacements in r²SCAN", "program": "The DFT code for the forces and phonopy 4.13 for the interpolation, with our own scripts for the force constants and sums", "known_error": "In our tests of r²SCAN on magnetic insulators, mostly with a U, the highest optical frequency at Γ, without any longitudinal shift, was typically 1% from the measured one and at worst 35% (17 crystals), and the entropy, which lacks the spins' part, up to 22% too low (4)."}, "notes": ["The force constants are from frozen waves at 8 distinct wavevectors, on a superlattice that is at least 11 Å across.", "Its magnetic state has less symmetry than its space group, as has any distortion that comes with it, which can split modes, and where it makes two kinds of one named point, the softer is listed.", "The LO–TO splitting is from Born charges and ε∞ found by perturbation theory with PBEsol+U, on the crystal as relaxed in PBEsol+U, with a U of 7 eV on Cu, so the longitudinal modes and the highest frequency are less sure than the rest.", "The optical frequencies at Γ are without the shift of the longitudinal modes.", "The sums over the modes are given whether or not the crystal survives to each temperature, and leave out anharmonicity, thermal expansion and the spins' part.", "An instability between the calculated wavevectors could be missed, as could a weak one to a uniform strain.", "The Debye temperature is that of a Debye spectrum with the same mean frequency, and can lie far from the usual one, which rests on the sound waves.", "The dispersion's lines are in the reciprocal axes of the conventional cell, and run from Γ up to the wave that doubles the primitive cell. A point with * is interpolated, which is least sure for the lowest branches, and can make a real mode imaginary. At ζ = 0 the longitudinal modes have their shift for that direction. The moments make some equivalent directions unlike. Each line is only one of those, and its indices don't say which.", "Wavevectors q are in the reciprocal axes of the conventional cell.", "The remaining notes are on the crystal's structure and ground state.", "r²SCAN can choose the wrong magnetic order, or give one to a crystal that really has none."], "caution": "The crystal's structure or ground state is in some doubt; see the notes after the results.", "structure": {"cell": {"a": 14.781, "b": 5.673, "c": 10.575, "beta": 134.33}, "sites": [["Cu", "2a", 0, 0, 0], ["Cu", "2a", 0.1571, 0, 0.9463], ["Al", "2a", 0.2129, 0, 0.3724], ["Al", "2a", 0.3706, 0, 0.319], ["Al", "4b", 0.4324, 0.251, 0.154], ["Al", "4b", 0.4403, 0.2484, 0.6641], ["B", "2a", 0.4194, 0, 0.8993], ["B", "2a", 0.6816, 0, 0.891], ["B", "2a", 0.6877, 0, 0.4194], ["B", "2a", 0.945, 0, 0.4176], ["O", "2a", 0.0433, 0, 0.2304], ["O", "2a", 0.2053, 0, 0.1961], ["O", "2a", 0.3346, 0, 0.1083], ["O", "2a", 0.3974, 0, 0.5162], ["O", "2a", 0.4261, 0, 0.775], ["O", "2a", 0.5592, 0, 0.2873], ["O", "2a", 0.8113, 0, 0.0342], ["O", "2a", 0.9412, 0, 0.5422], ["O", "2a", 0.9737, 0, 0.8003], ["O", "4b", 0.1148, 0.2952, 0.819], ["O", "4b", 0.2535, 0.2875, 0.4846], ["O", "4b", 0.417, 0.2046, 0.9647], ["O", "4b", 0.4442, 0.2883, 0.3512]], "relaxed_in": "r²SCAN", "starting_structure": "a calculated one from the Materials Project"}, "values": {"has_imaginary_modes": false, "highest_frequency_cm-1": 1420, "optical_frequencies_at_gamma_cm-1": [71, 135, 142, 146, 156, 157, 174, 202, 220, 225, 226, 232, 253, 257, 258, 261, 277, 289, 290, 298, 306, 313, 323, 325, 336, 352, 356, 370, 392, 402, 406, 411, 413, 427, 431, 435, 445, 464, 469, 472, 482, 493, 506, 514, 537, 541, 544, 563, 571, 576, 588, 602, 636, 653, 659, 675, 678, 680, 690, 695, 703, 709, 716, 716, 716, 725, 738, 743, 753, 779, 800, 804, 990, 1008, 1016, 1024, 1237, 1259, 1287, 1311, 1327, 1333, 1337, 1410], "highest_longitudinal_frequency_at_gamma_cm-1": 1420, "frequencies_at_zone_boundary_cm-1": {"q = (1/2, 1/2, 0)": [30, 116, 128, 136, 145, 156, 164, 179, 185, 190, 196, 200, 210, 217, 240, 258, 270, 275, 279, 283, 299, 309, 315, 322, 339, 343, 355, 360, 362, 370, 377, 383, 393, 398, 411, 424, 428, 443, 450, 454, 460, 465, 469, 478, 483, 487, 491, 502, 509, 527, 534, 554, 594, 630, 646, 654, 664, 667, 669, 682, 685, 689, 693, 699, 708, 712, 717, 722, 726, 740, 752, 765, 771, 779, 782, 996, 1010, 1011, 1020, 1254, 1280, 1298, 1330, 1337, 1347, 1381, 1407], "q = (1/2, 1/2, 1/2)": [31, 117, 127, 136, 144, 157, 159, 182, 186, 189, 199, 205, 210, 218, 231, 255, 267, 278, 285, 289, 292, 310, 315, 324, 331, 343, 350, 359, 364, 370, 380, 392, 395, 401, 404, 421, 435, 439, 448, 452, 459, 469, 470, 473, 485, 486, 491, 498, 510, 531, 537, 557, 593, 623, 648, 655, 657, 671, 677, 684, 687, 689, 692, 696, 708, 711, 717, 719, 725, 743, 753, 762, 771, 780, 782, 996, 1010, 1011, 1020, 1254, 1282, 1297, 1327, 1334, 1363, 1368, 1410], "q = (1, 0, 0)": [47, 78, 112, 116, 120, 133, 144, 150, 172, 173, 176, 190, 209, 217, 229, 249, 250, 253, 267, 279, 281, 296, 309, 321, 324, 327, 338, 344, 364, 369, 379, 380, 391, 394, 405, 420, 421, 426, 428, 441, 456, 474, 476, 483, 485, 510, 513, 523, 549, 550, 562, 568, 575, 597, 632, 646, 652, 662, 683, 687, 691, 696, 701, 709, 712, 712, 718, 720, 732, 733, 756, 762, 766, 782, 834, 992, 1006, 1014, 1029, 1236, 1260, 1310, 1328, 1330, 1334, 1383, 1391], "q = (0, 0, 1/2)": [67, 102, 108, 109, 135, 137, 153, 158, 164, 164, 172, 192, 202, 211, 240, 243, 247, 256, 271, 283, 285, 295, 295, 305, 312, 319, 328, 339, 344, 364, 382, 383, 401, 411, 414, 422, 425, 430, 443, 456, 460, 467, 476, 486, 495, 505, 529, 540, 545, 552, 573, 574, 577, 588, 605, 646, 651, 675, 678, 685, 688, 695, 697, 698, 706, 708, 717, 724, 731, 735, 752, 771, 781, 807, 825, 992, 1007, 1014, 1025, 1237, 1259, 1305, 1311, 1324, 1327, 1385, 1420], "q = (1, 0, 1/2)": [76, 94, 101, 112, 133, 142, 154, 158, 161, 173, 175, 193, 213, 214, 221, 244, 254, 266, 269, 270, 276, 293, 293, 308, 315, 319, 319, 345, 358, 363, 381, 385, 391, 400, 420, 422, 429, 439, 450, 456, 461, 462, 477, 477, 482, 508, 534, 536, 546, 551, 569, 570, 580, 585, 628, 639, 649, 658, 679, 686, 692, 694, 697, 700, 703, 711, 724, 727, 730, 738, 750, 768, 782, 807, 819, 991, 1008, 1013, 1025, 1236, 1260, 1305, 1310, 1322, 1327, 1391, 1412]}, "dispersion_cm-1": {"(ζ, 0, 0)": {"ζ = 0": [0, 0, 0, 73, 136, 142, 146, 156, 160, 174, 202, 220, 225, 226, 232, 254, 258, 258, 261, 277, 289, 291, 299, 308, 313, 324, 325, 336, 356, 359, 370, 392, 402, 407, 413, 415, 427, 432, 435, 450, 464, 469, 472, 482, 493, 512, 537, 539, 544, 556, 571, 576, 585, 589, 605, 636, 657, 659, 675, 680, 684, 692, 703, 709, 715, 716, 716, 725, 732, 742, 750, 759, 781, 804, 823, 990, 1007, 1016, 1024, 1237, 1259, 1287, 1311, 1327, 1336, 1391, 1412], "ζ = 1/2*": [51, 75, 76, 119, 135, 143, 147, 151, 155, 170, 186, 192, 213, 224, 230, 250, 252, 261, 265, 272, 283, 293, 304, 311, 311, 323, 329, 337, 359, 360, 379, 386, 398, 401, 417, 424, 427, 428, 434, 456, 468, 471, 472, 477, 490, 502, 528, 532, 550, 554, 565, 571, 579, 585, 621, 641, 656, 665, 680, 685, 690, 693, 694, 709, 710, 712, 718, 725, 729, 739, 748, 763, 779, 800, 827, 992, 1007, 1015, 1026, 1236, 1259, 1303, 1310, 1327, 1336, 1387, 1406], "ζ = 1": [47, 78, 112, 116, 120, 133, 144, 150, 172, 173, 176, 190, 209, 217, 229, 249, 250, 253, 267, 279, 281, 296, 309, 321, 324, 327, 338, 344, 364, 369, 379, 380, 391, 394, 405, 420, 421, 426, 428, 441, 456, 474, 476, 483, 485, 510, 513, 523, 549, 550, 562, 568, 575, 597, 632, 646, 652, 662, 683, 687, 691, 696, 701, 709, 712, 712, 718, 720, 732, 733, 756, 762, 766, 782, 834, 992, 1006, 1014, 1029, 1236, 1260, 1310, 1328, 1330, 1334, 1383, 1391]}, "(0, ζ, 0)": {"ζ = 0": [0, 0, 0, 71, 135, 142, 146, 157, 158, 174, 202, 220, 225, 227, 232, 253, 257, 258, 261, 277, 289, 290, 298, 306, 313, 323, 331, 335, 352, 356, 370, 394, 402, 406, 411, 414, 427, 431, 445, 452, 464, 469, 475, 485, 493, 506, 514, 541, 544, 556, 563, 574, 588, 597, 602, 637, 653, 675, 679, 681, 690, 695, 703, 709, 713, 716, 717, 725, 731, 738, 743, 753, 779, 800, 804, 990, 1007, 1016, 1024, 1246, 1274, 1287, 1321, 1333, 1337, 1410, 1411], "ζ = 1/2*": [29, 117, 128, 136, 146, 153, 161, 179, 186, 187, 195, 200, 209, 220, 240, 258, 270, 272, 282, 288, 306, 308, 315, 322, 327, 337, 345, 359, 364, 370, 376, 388, 397, 406, 411, 423, 440, 442, 444, 452, 460, 468, 471, 473, 481, 484, 489, 498, 512, 522, 531, 556, 595, 628, 648, 653, 656, 673, 681, 683, 686, 689, 690, 707, 708, 710, 721, 725, 732, 739, 747, 751, 772, 776, 782, 996, 1010, 1012, 1020, 1254, 1280, 1297, 1328, 1338, 1358, 1379, 1402], "ζ = 1": [47, 78, 112, 116, 120, 133, 144, 150, 172, 173, 176, 190, 209, 217, 229, 249, 250, 253, 267, 279, 281, 296, 309, 321, 324, 327, 338, 344, 364, 369, 379, 380, 391, 394, 405, 420, 421, 426, 428, 441, 456, 474, 476, 483, 485, 510, 513, 523, 549, 550, 562, 568, 575, 597, 632, 646, 652, 662, 683, 687, 691, 696, 701, 709, 712, 712, 718, 720, 732, 733, 756, 762, 766, 782, 834, 992, 1006, 1014, 1029, 1236, 1260, 1310, 1328, 1330, 1334, 1383, 1391]}, "(0, 0, ζ)": {"ζ = 0": [0, 0, 0, 72, 135, 142, 146, 156, 161, 175, 202, 220, 225, 226, 233, 257, 257, 258, 261, 277, 289, 290, 298, 306, 313, 324, 325, 335, 353, 356, 370, 392, 402, 410, 413, 413, 427, 435, 436, 448, 464, 469, 472, 482, 497, 514, 530, 537, 544, 563, 571, 576, 580, 588, 602, 636, 659, 669, 678, 680, 681, 691, 703, 709, 713, 716, 717, 725, 727, 742, 749, 758, 781, 803, 828, 990, 1008, 1016, 1024, 1237, 1259, 1288, 1311, 1327, 1336, 1385, 1419], "ζ = 1/4*": [54, 56, 80, 89, 136, 137, 149, 154, 161, 168, 193, 207, 212, 229, 234, 246, 250, 259, 271, 283, 284, 289, 296, 308, 311, 322, 327, 334, 357, 359, 368, 388, 407, 408, 412, 416, 426, 434, 441, 454, 463, 470, 474, 479, 499, 506, 531, 539, 544, 559, 572, 576, 577, 588, 604, 640, 656, 673, 676, 683, 684, 691, 699, 708, 710, 712, 716, 725, 729, 736, 752, 765, 781, 806, 826, 991, 1007, 1015, 1024, 1237, 1259, 1295, 1311, 1327, 1331, 1385, 1420], "ζ = 1/2": [67, 102, 108, 109, 135, 137, 153, 158, 164, 164, 172, 192, 202, 211, 240, 243, 247, 256, 271, 283, 285, 295, 295, 305, 312, 319, 328, 339, 344, 364, 382, 383, 401, 411, 414, 422, 425, 430, 443, 456, 460, 467, 476, 486, 495, 505, 529, 540, 545, 552, 573, 574, 577, 588, 605, 646, 651, 675, 678, 685, 688, 695, 697, 698, 706, 708, 717, 724, 731, 735, 752, 771, 781, 807, 825, 992, 1007, 1014, 1025, 1237, 1259, 1305, 1311, 1324, 1327, 1385, 1420]}}, "density_of_states": {"bin_width_cm-1": 100, "percent_of_modes": [2, 11, 12, 13, 15, 8, 12, 13, 1, 1, 3, 0, 3, 5, 1]}, "mean_frequency_cm-1": 552, "mean_frequency_by_element_cm-1": {"Cu": 202, "Al": 435, "B": 919, "O": 548}, "debye_temperature_of_the_mean_frequency_K": 1059, "widest_gap_cm-1": 207, "branch_groups": [{"branches": 75, "range_cm-1": [0, 834], "kinetic_energy_percent": {"O": 60, "Al": 24}}, {"branches": 1, "range_cm-1": [990, 996], "kinetic_energy_percent": {"O": 96}}, {"branches": 3, "range_cm-1": [1006, 1029], "kinetic_energy_percent": {"O": 97}}, {"branches": 8, "range_cm-1": [1236, 1420], "kinetic_energy_percent": {"B": 71, "O": 28}}], "zero_point_energy_meV_per_atom": 102.7, "vibrational_free_energy_meV_per_atom": {"50 K": 103, "100 K": 102, "200 K": 97, "298 K": 87, "600 K": 27, "1000 K": -103}, "vibrational_entropy_J_per_K_mol_atoms": {"50 K": 0.6, "100 K": 2.3, "200 K": 7.3, "298 K": 12.4, "600 K": 25.2, "1000 K": 36.6}, "isochoric_heat_capacity_J_per_K_mol_atoms": {"50 K": 1.2, "100 K": 4.3, "200 K": 10.6, "298 K": 15.0, "600 K": 21.0, "1000 K": 23.3}, "isochoric_specific_heat_at_298_K_J_per_g_K": 0.72, "mean_on_site_force_constant_N_per_m": {"Cu": 222, "Al": 353, "B": 648, "O": 364}, "rms_displacement_along_one_axis_at_298_K_Å": {"Cu": 0.11, "Al": 0.063, "B": 0.069, "O": 0.076}, "rms_displacement_along_one_axis_at_0_K_Å": {"Cu": 0.046, "Al": 0.043, "B": 0.05, "O": 0.053}, "rms_displacement_by_axis_at_298_K_Å": {"Cu": {"a": 0.132, "b": 0.072, "c": 0.13}, "Al": {"a": 0.065, "b": 0.057, "c": 0.065}, "B": {"a": 0.071, "b": 0.065, "c": 0.071}, "O": {"a": 0.08, "b": 0.069, "c": 0.079}}}, "ground_state": {"method": "r²SCAN", "program": "dft", "energy_above_hull_meV_per_atom": 15, "magnetic_order": "antiferromagnetic"}, "notes_on_the_results": {"notes": ["The zone's boundary is listed only where a wave doubles the cell. The softest mode there has 90% of its kinetic energy on Cu. Cu moves furthest.", "The forces are those of its calculated antiferromagnetic order at 0 K.", "The remaining notes are on the crystal's structure and ground state.", "Without a U, the gap in r²SCAN of a compound with moments on an open d shell can be several times too narrow."]}, "run_times": {"this_property": ["r²SCAN single point, 784 runs (spin-polarised): from 37 s (58 atoms, 48 k-points) to 9.0 min (116 atoms, 24 k-points) on 16 vCPUs, summing to 28 h.", "PBEsol+U single point, 3 runs (58 atoms, spin-polarised): from 19 s (18 k-points) to 43 s (72 k-points) on 16 vCPUs (AMD EPYC), summing to 98 s.", "PBEsol+U search for the lowest filling of the orbitals (58 atoms, 6 k-points, spin-polarised, light settings): 50 s on 4 vCPUs (AMD EPYC).", "PBEsol+U relaxation (58 atoms, 18 k-points, spin-polarised, 5 steps): 40 s on 16 vCPUs (AMD EPYC).", "PBEsol+U single point with band energies, 2 runs (58 atoms, 72 k-points, spin-polarised): 86 s (bands at 39 k-points) and 2.3 min (bands at 91 k-points) on 16 vCPUs (AMD EPYC).", "PBEsol+U DFPT permittivity and Born charges with their ground state (58 atoms, 36 k-points, further k-points of its own for the field's response, spin-polarised): 2.4 min on 16 vCPUs (AMD EPYC).", "phonopy, phonon spectrum and thermal properties from given force constants (29 atoms): 57 s on 4 vCPUs (Intel Xeon).", "phonopy, phonon density of states from given force constants (29 atoms): 21 s on 4 vCPUs (Intel Xeon).", "phonopy, phonon dispersion from given force constants (29 atoms): 2 s on 4 vCPUs (Intel Xeon).", "Together these used 458 vCPU-hours."]}}